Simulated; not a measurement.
{"material": "amorphous Ti₃₆Ta₂₆Y₂₀Zr₁₈ oxide", "nominal_atomic_percent": {"O": 67.0, "Ta": 8.58, "Ti": 11.88, "Y": 6.6, "Zr": 5.94}, "how_its_cells_were_made": "The learned potential PET-MAD-S 1.6 cooled 6 melts of about 101 atoms (starting temperature 3600 to 4500 K) at 80 to 98 K/ps, with its pressure corrected to DFT's, to 45% of their starting temperature, and then to 300 K in a few ps. VASP, in r²SCAN+rVV10 without spin, then relaxed each glass's atoms and volume at 0 K. Springs kept the hot anions from pairing. So fast a quench leaves more disorder than a real glass has, and the composition may really crystallise or unmix.", "cell": "Number 4 of 6. One cell's values scatter about the glass's.", "atoms_in_the_cell": {"O": 69, "Ta": 9, "Ti": 12, "Y": 7, "Zr": 6}, "structure": {"method": "A learned potential's quench, last relaxed in r²SCAN+rVV10 by our DFT code.", "cubic_cell_side_angstrom": 10.86, "positions_angstrom": {"O": [[0.96, 1.75, 8.53], [4.86, 3.92, 3.42], [5.64, 2.55, 6.33], [2.37, 0.56, 10.69], [0.06, 10.68, 1.53], [4.82, 0.31, 10.83], [3.89, 8.39, 10.17], [5.9, 10.01, 3.84], [8.76, 9.72, 8.29], [3.67, 6.6, 3.05], [2.25, 9.57, 8.52], [1.04, 1.93, 5.47], [9.35, 3.09, 8.35], [4.02, 2.98, 10.81], [9.74, 6.91, 1.45], [0.64, 4.24, 7.04], [9.3, 7.04, 9.07], [4.51, 5.47, 7.93], [9.16, 6.39, 5.39], [0.99, 3.2, 0.05], [4.81, 5.81, 10.71], [7.17, 5.49, 6.88], [7.51, 6.64, 3.26], [9.3, 4.61, 0.33], [7.34, 0.71, 0.36], [3.88, 10.61, 2.31], [3.69, 1.4, 8.18], [1.71, 0.14, 3.57], [3.6, 1.7, 4.5], [9.34, 2.96, 5.65], [8.96, 2.04, 1.77], [9.21, 9.28, 4.79], [3.49, 8.68, 4.38], [6.85, 8.09, 6.09], [9.45, 4.7, 2.96], [4.42, 8.29, 6.94], [0.11, 2.76, 3.07], [6.4, 3.85, 9.31], [9.51, 0.81, 10.14], [2.0, 6.98, 8.34], [2.08, 8.78, 1.49], [2.53, 6.43, 5.79], [2.4, 1.82, 1.96], [3.25, 3.77, 6.08], [7.97, 10.16, 2.38], [2.25, 10.32, 5.85], [7.34, 1.45, 8.69], [2.2, 4.14, 3.43], [6.96, 4.05, 1.53], [7.46, 4.03, 4.31], [7.42, 6.78, 0.35], [0.96, 6.43, 2.96], [5.49, 8.28, 1.6], [5.85, 10.21, 8.33], [5.56, 1.61, 2.07], [1.69, 6.22, 0.18], [8.84, 9.43, 0.02], [5.46, 6.06, 5.13], [0.38, 8.61, 10.18], [6.28, 7.36, 8.77], [7.43, 1.71, 3.85], [7.3, 10.78, 6.05], [6.45, 9.34, 10.5], [10.3, 0.58, 6.85], [0.24, 8.87, 6.85], [4.64, 0.03, 5.97], [9.66, 0.8, 4.14], [2.84, 3.97, 8.99], [0.9, 8.57, 4.28]], "Ta": [[1.82, 2.35, 3.79], [7.95, 10.69, 4.29], [3.65, 10.57, 4.3], [10.66, 2.54, 7.13], [8.21, 5.52, 1.55], [5.7, 7.54, 10.62], [2.05, 7.72, 10.11], [7.6, 10.63, 9.45], [9.15, 2.81, 3.73]], "Ti": [[4.04, 2.02, 6.42], [4.02, 1.59, 1.07], [4.72, 4.39, 9.61], [6.26, 3.07, 2.97], [9.19, 0.32, 1.1], [2.08, 2.46, 9.85], [2.15, 7.74, 3.07], [5.64, 6.72, 7.2], [5.91, 9.68, 6.6], [9.51, 7.8, 10.62], [1.83, 10.67, 1.59], [7.49, 5.72, 5.02]], "Y": [[9.94, 7.41, 3.65], [7.4, 3.24, 7.29], [0.09, 10.44, 8.72], [9.0, 7.88, 7.1], [0.5, 4.74, 1.56], [5.52, 7.76, 3.68], [8.25, 2.77, 10.43]], "Zr": [[6.01, 10.32, 1.52], [0.25, 10.46, 5.23], [2.28, 8.39, 6.58], [3.65, 5.15, 4.48], [2.35, 5.12, 7.42], [3.9, 10.52, 9.14]]}}, "density": {"method": "The volume that VASP's r²SCAN+rVV10 gave after the learned potential's quench.", "known_error": "It was 4% from the measured density (root mean square) in 45 oxide glasses and dense films.", "g_per_cm3": 5.8}, "thermal_conductivity": {"method": "Calculated by the harmonic theory of Allen and Feldman, in r²SCAN+rVV10 without spin, by our plane-wave PAW DFT code. That relaxed the cell's atoms again at its volume, to 0.003 eV/Å, and found its force constants by perturbation theory, at 500 eV and Γ. They were interpolated to 4×4×4 wavevectors, with the long-ranged forces of the Born charges. A mode's diffusivity sums its couplings to the others by the heat flux, and we gave that sum's delta function a Gaussian's standard deviation of 1.1 meV, which is four spacings of the lower half of the modes. The modes have Bose–Einstein statistics, and the structure is frozen at every temperature. Anharmonicity, the long free paths of sound waves, any electrons' heat and a film's interfaces are left out.", "known_error": "It usually reads low, and it failed its check on films. For about 55 bulk oxide glasses at room temperature, it gave a median 0.8 of the measured value, and 0.65 to 1.1 for eight in ten. About a quarter of those were measured as diffusivities, which we multiplied by our own heat capacities. For 19 oxide and nitride films the median was 0.8 too, but that range was 0.5 to 1.6, and it predicted the changes between one laboratory's films no better than assuming none. In–Zn and In–Ga–Zn oxides read 0.45 to 0.75, and no oxide of Hf or Zr could be checked. Other temperatures are nearly unchecked, and the cold values can be much lower still, as Si₃N₄'s was at 100 K.", "at_300_k_w_per_m_k": 0.926, "along_x_y_and_z_at_300_k_w_per_m_k": [0.918, 0.906, 0.954], "by_temperature_w_per_m_k": {"100 K": 0.442, "150 K": 0.624, "200 K": 0.758, "250 K": 0.856, "300 K": 0.926, "400 K": 1.02, "500 K": 1.07, "600 K": 1.1}}, "dielectric_response": {"method": "Perturbation theory in r²SCAN+rVV10 by our DFT code, on a shifted 2×2×2 mesh, with the ions' part from the harmonic modes at Γ. One soft mode can dominate that part in a cell.", "known_error": "These weren't themselves checked against measurements. In 356 oxide cells both constants were a median 2% above those of a method in VASP, whose static constant erred by about 25% against measured oxides. That one was 1.6 to 1.8 times too high for five of nine films with much La or Zr, and only 0.4 to 0.6 of the four highest measured constants, those of Nb₂O₅, SrTa₂O₆, LaLuO₃ and a bismuth borate.", "electronic_dielectric_constant": 4.73, "static_dielectric_constant": 33.2, "mean_born_charges_e": {"O": -2.57, "Ta": 6.36, "Ti": 4.88, "Y": 4.15, "Zr": 5.42}}, "run_times": ["r²SCAN+rVV10 relaxation, perturbation theory with a field and Allen–Feldman sums in our DFT code (103 atoms): 780 s on 16 vCPUs (AMD EPYC)."]}